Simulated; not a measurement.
{"formula": "ZrO2", "space_group": "P4_2/nmc", "property": "vacancy", "of": {"defect": "O vacancy", "charge": 0}, "method": {"name": "r²SCAN supercell, relaxed in a fixed cell", "program": "dft", "known_error": "In 25 pure metals the vacancy's energy was 0.3 eV from the measured one on average and up to 1.1 eV off, and O's in twelve oxides 0.8 eV and up to 1.9; no alloy or metallic compound was checked, and of magnetic compounds only two oxides, whose O vacancies were 0.3 and 0.9 eV too high."}, "notes": ["It is in a supercell of 96 atoms that repeats every 10.5 Å.", "In the compound the chemical potential of O is at most its element's, and wherever it is lower, the vacancy costs less by as much.", "Only the neutral defect was calculated, though in a crystal with a gap a charged one may cost less.", "The remaining notes are on the crystal's structure and ground state.", "The gap in r²SCAN is typically 20 to 30% too narrow, by our tests."], "values": {"formation_energy_with_its_atom_put_in_its_element_eV": 6.19, "the_same_with_no_atom_moved_eV": 6.42, "element_as": "O₂ molecules", "change_of_net_moment_muB": 0.0}, "structure": {"origin_choice": 2, "cell": {"a": 3.601, "c": 5.228}, "sites": [["Zr", "2a", 0.75, 0.25, 0.75], ["O", "4d", 0.25, 0.25, 0.0532]], "relaxed_in": "r²SCAN", "starting_structure": "a calculated one from the Materials Project"}, "ground_state": {"method": "r²SCAN", "program": "dft", "energy_above_hull_meV_per_atom": 27, "magnetic_order": "none"}, "notes_on_the_results": {"notes": ["Relaxing moves the nearest atoms: 4 Zr by between 0.09 Å inwards and 0.04 Å outwards.", "The crystal's gap in r²SCAN is 4.60 eV, and the vacancy leaves 2.0 electrons in it, about 3.1 eV above the valence band.", "A learned potential (PET-OMat) gave DFT its first guess, and found no other low minimum by pushing the atoms around this vacancy.", "The remaining notes are on the crystal's structure and ground state.", "The crystal lies 27 meV per atom above another structure of this formula, a measured one (COD 2300296) in space group P2_1/c."]}, "run_times": {"this_property": ["The learned potential PET-OMat, relaxations of a supercell with a vacancy (95 atoms, 1 defect position): 53 s on 16 vCPUs (AMD EPYC).", "r²SCAN relaxation in a fixed cell, 2 runs (2×2×2 k-mesh): 95 s (96 atoms, 4 steps) and 3.4 min (95 atoms, 10 steps) on 16 vCPUs (AMD EPYC).", "r²SCAN single point, 4 runs (95 atoms): from 18 s (2×2×2 k-mesh) to 78 s (2×2×2 k-mesh, spin-polarised) on 16 vCPUs (AMD EPYC), summing to 4.0 min.", "r²SCAN single point, 2 runs (6 atoms): 3 s (432 k-points) and 3 s (128 k-points) on 4 vCPUs (AMD EPYC).", "Together these used 2.6 vCPU-hours.", "Its runs, timed or not, include those on the perfect crystal, but not any shared ones behind its element's energy."]}}